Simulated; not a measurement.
{"material": "amorphous Al₀.₉Hf₀.₁O₁.₅₅ on Si", "family": "amorphous insulators on silicon, germanium and other cubic channels", "design": {"channel": "Si", "host": "Al", "guest": "Hf", "share": 0.1, "nitrogen": 0}, "what": "one cell of amorphous Al₀.₉Hf₀.₁O₁.₅₅", "formula": "Al42Hf5O73", "method": "Quenched from the melt with the learned potential PET-MAD, which also gave the vibrations, and relaxed with its cell in r²SCAN (our DFT code). The gap with vibrations is from one snapshot, so its difference from the gap at rest is noisy. A gap is at Γ. It passes over one filled level for every 20 anions, and up to as many empty ones that are spread over fewer than ten atoms. Our DFT code is version 0.2.0, and VASP is version 6.6.1, in our patched build r10. PET-MAD gives forces in two ways, as the gradient of its energy and by a quicker direct prediction, which needn't agree with it. This cell was quenched with the gradient, and the glasses in the method's own check against measurements with the direct forces. The optical permittivity is from r²SCAN in VASP.", "check_against_measurements": {"summary": "This method failed its check, against internal photoemission from one group on 12 channels and photoemission from seven groups on silicon. Between channels, a change in the insulator's conduction edge over the channel's valence edge was 0.68 eV off (root mean square), where 0.5 was allowed and predicting no change gives 0.70. A change of insulator was 0.69 eV off for electrons, against 0.64, and 0.87 for holes, against 0.92. Without silica, both were about twice as far off as predicting no change. Against internal photoemission, the conduction edges of insulators other than silica lay 0.5 eV too low on silicon, on average, and 0.5 eV too high on germanium. Barriers for holes were 0.7 eV too high on average, and Al₂O₃'s and HfO₂'s on silicon 0.9 to 2.3 eV too high. Nine of the alloy channels weren't compared, SiGe among them. The channel's gap, which the barrier for electrons subtracts, is unchecked, as are the density, the permittivity and the bonds.", "properties": {}}, "caveats": ["By our own rule, a cell is partly crystallised if its cations' strongest Bragg peak is over half a perfect crystal's. Glassy ones have 0.15 to 0.4 of it, and some lie between.", "The hybrid's gaps of these glasses can miss those of real films by about 2 eV either way. Silica's is 9.9 eV against a measured 8.9 (Afanas'ev and Stesmans, 2000)."], "quench_ps": 13.8, "partly_crystallised": false, "density_g_cm3": 4.023, "optical_permittivity_zz": 2.971, "gap_ev": {"r2scan": 4.426, "hse06": 5.492, "dielectric_dependent_pbe0": 7.103, "dielectric_dependent_pbe0_with_vibrations": 6.884}, "cations": {"Al": {"anions_around": 4.5, "median_bond_angstrom": 1.804}, "Hf": {"anions_around": 6.6, "median_bond_angstrom": 2.113}}, "largest_force_left_ev_angstrom": 0.032, "structure_from_learned_potential": {"lattice_angstrom": [[10.989, 0.0, 0.0], [0.0, 10.989, 0.0], [0.0, 0.0, 10.989]], "sites_fractional": [["O", 0.6019, 0.8558, 0.2652], ["O", 0.9657, 0.2408, 0.1224], ["O", 0.312, 0.994, 0.6605], ["O", 0.2027, 0.5906, 0.2011], ["O", 0.6717, 0.5136, 0.6376], ["Al", 0.4358, 0.8872, 0.9042], ["Al", 0.6993, 0.4143, 0.5089], ["O", 0.8087, 0.2705, 0.2772], ["O", 0.3077, 0.9505, 0.9797], ["O", 0.1298, 0.8639, 0.8333], ["O", 0.1094, 0.151, 0.6789], ["O", 0.5073, 0.017, 0.1334], ["Al", 0.495, 0.7297, 0.7048], ["O", 0.3763, 0.7958, 0.2159], ["Al", 0.7951, 0.259, 0.1051], ["O", 0.453, 0.1729, 0.6357], ["Al", 0.5586, 0.5088, 0.2598], ["O", 0.4061, 0.427, 0.2484], ["O", 0.1693, 0.098, 0.0731], ["Al", 0.644, 0.7419, 0.3729], ["Al", 0.3296, 0.5086, 0.1267], ["Hf", 0.9682, 0.4676, 0.9169], ["Al", 0.6294, 0.9677, 0.4914], ["Al", 0.814, 0.6095, 0.1824], ["Al", 0.2377, 0.7373, 0.2703], ["O", 0.2647, 0.6951, 0.421], ["O", 0.9683, 0.6752, 0.2497], ["O", 0.3126, 0.0253, 0.2459], ["Al", 0.3336, 0.0697, 0.0915], ["O", 0.4604, 0.7411, 0.557], ["Hf", 0.9345, 0.0811, 0.7414], ["O", 0.7351, 0.9116, 0.9414], ["O", 0.3817, 0.4732, 0.4962], ["Al", 0.0751, 0.1282, 0.5222], ["O", 0.7611, 0.1082, 0.8271], ["Al", 0.3582, 0.0906, 0.5094], ["Hf", 0.7272, 0.7279, 0.9146], ["O", 0.0524, 0.8362, 0.0405], ["O", 0.6383, 0.3102, 0.7526], ["O", 0.3235, 0.6595, 0.0081], ["Al", 0.8315, 0.5539, 0.641], ["Al", 0.6923, 0.2013, 0.3618], ["Al", 0.585, 0.4689, 0.7809], ["Al", 0.0508, 0.5356, 0.2154], ["O", 0.2971, 0.1942, 0.8405], ["Al", 0.889, 0.985, 0.3708], ["O", 0.1128, 0.5981, 0.8883], ["O", 0.8566, 0.4573, 0.5088], ["O", 0.6479, 0.0332, 0.6362], ["O", 0.3619, 0.7917, 0.7885], ["Al", 0.9338, 0.8531, 0.5935], ["O", 0.625, 0.7989, 0.7686], ["Al", 0.2726, 0.4541, 0.6088], ["Al", 0.1382, 0.9637, 0.9673], ["Al", 0.4098, 0.6294, 0.4633], ["O", 0.5943, 0.4189, 0.3896], ["O", 0.131, 0.8582, 0.266], ["O", 0.8934, 0.4826, 0.7632], ["O", 0.2889, 0.4014, 0.7619], ["O", 0.8818, 0.6937, 0.5896], ["Al", 0.0442, 0.7446, 0.9045], ["Al", 0.1542, 0.6762, 0.5387], ["O", 0.4101, 0.2082, 0.0572], ["Al", 0.9096, 0.6785, 0.4226], ["O", 0.9345, 0.8389, 0.4267], ["O", 0.1303, 0.3838, 0.5989], ["O", 0.2011, 0.0476, 0.4597], ["O", 0.2375, 0.6069, 0.6566], ["O", 0.9544, 0.022, 0.5511], ["O", 0.1091, 0.8137, 0.6066], ["Al", 0.691, 0.9628, 0.7844], ["O", 0.3431, 0.2333, 0.44], ["O", 0.4934, 0.5661, 0.1108], ["O", 0.7392, 0.0492, 0.3937], ["Al", 0.1676, 0.2825, 0.7523], ["Al", 0.0583, 0.1936, 0.003], ["O", 0.4678, 0.5814, 0.7611], ["O", 0.5482, 0.2126, 0.2923], ["Al", 0.7795, 0.2673, 0.8179], ["O", 0.8631, 0.9203, 0.2153], ["O", 0.0159, 0.0788, 0.3097], ["O", 0.4947, 0.4061, 0.9109], ["O", 0.0466, 0.5863, 0.4612], ["O", 0.5082, 0.0122, 0.8373], ["Al", 0.6108, 0.1899, 0.6453], ["Al", 0.4428, 0.3325, 0.3758], ["O", 0.6362, 0.3094, 0.0765], ["Al", 0.6063, 0.4595, 0.0268], ["Al", 0.9901, 0.8269, 0.1888], ["Al", 0.5578, 0.1788, 0.1317], ["Al", 0.4555, 0.9408, 0.2732], ["O", 0.0007, 0.251, 0.4526], ["O", 0.6803, 0.2542, 0.5163], ["O", 0.8337, 0.3309, 0.9547], ["Al", 0.1663, 0.0128, 0.3078], ["Al", 0.2307, 0.8649, 0.7069], ["O", 0.6725, 0.5463, 0.9036], ["O", 0.7705, 0.6448, 0.3428], ["Al", 0.4446, 0.7191, 0.0925], ["O", 0.6942, 0.5053, 0.1656], ["O", 0.8893, 0.2482, 0.7065], ["O", 0.853, 0.9115, 0.7237], ["O", 0.5359, 0.8044, 0.0003], ["O", 0.6876, 0.825, 0.4956], ["Al", 0.0166, 0.4122, 0.4786], ["Hf", 0.2962, 0.571, 0.8509], ["O", 0.2777, 0.4279, 0.0003], ["O", 0.5215, 0.6394, 0.3474], ["O", 0.0338, 0.4073, 0.3054], ["Al", 0.3685, 0.3088, 0.9361], ["O", 0.9396, 0.522, 0.0954], ["O", 0.7605, 0.7346, 0.0965], ["Al", 0.9715, 0.2493, 0.2896], ["Al", 0.3923, 0.0927, 0.7589], ["Hf", 0.6982, 0.9293, 0.1187], ["O", 0.0809, 0.3162, 0.8929], ["O", 0.021, 0.0686, 0.9074], ["O", 0.4761, 0.9943, 0.4319], ["O", 0.8978, 0.6914, 0.8828], ["O", 0.7184, 0.111, 0.1176]]}, "structure_after_r2scan": {"lattice_angstrom": [[10.743, 0.116, -0.024], [0.116, 11.052, 0.072], [-0.024, 0.072, 11.104]], "sites_fractional": [["O", 0.6029, 0.8534, 0.2624], ["O", 0.9666, 0.246, 0.1254], ["O", 0.3149, 0.9996, 0.6563], ["O", 0.2076, 0.5895, 0.1994], ["O", 0.6689, 0.5217, 0.6347], ["Al", 0.4333, 0.8802, 0.9013], ["Al", 0.7003, 0.4076, 0.5214], ["O", 0.8076, 0.2678, 0.2801], ["O", 0.3076, 0.9508, 0.9776], ["O", 0.1256, 0.8736, 0.8276], ["O", 0.1128, 0.1463, 0.6786], ["O", 0.5074, 0.0193, 0.1339], ["Al", 0.4947, 0.7308, 0.6987], ["O", 0.3753, 0.7941, 0.2146], ["Al", 0.7923, 0.2622, 0.1099], ["O", 0.4633, 0.1757, 0.6434], ["Al", 0.5619, 0.4999, 0.264], ["O", 0.408, 0.4176, 0.2588], ["O", 0.1664, 0.0999, 0.065], ["Al", 0.6418, 0.7379, 0.3705], ["Al", 0.3288, 0.4908, 0.14], ["Hf", 0.9664, 0.4769, 0.9185], ["Al", 0.6287, 0.9614, 0.4851], ["Al", 0.8148, 0.6146, 0.1828], ["Al", 0.2383, 0.7342, 0.2723], ["O", 0.2645, 0.688, 0.4205], ["O", 0.9731, 0.6778, 0.2476], ["O", 0.3092, 0.0264, 0.2399], ["Al", 0.3327, 0.0706, 0.0859], ["O", 0.4623, 0.7368, 0.5514], ["Hf", 0.9359, 0.0799, 0.738], ["O", 0.7339, 0.9177, 0.936], ["O", 0.3875, 0.4669, 0.5028], ["Al", 0.0787, 0.125, 0.523], ["O", 0.7396, 0.12, 0.7931], ["Al", 0.3604, 0.086, 0.5123], ["Hf", 0.7261, 0.7318, 0.9168], ["O", 0.0536, 0.8378, 0.035], ["O", 0.642, 0.3239, 0.7483], ["O", 0.3238, 0.6821, 0.987], ["Al", 0.8316, 0.5569, 0.6404], ["Al", 0.6927, 0.2034, 0.3711], ["Al", 0.5875, 0.4752, 0.7815], ["Al", 0.0528, 0.5356, 0.2168], ["O", 0.2951, 0.1906, 0.8415], ["Al", 0.8875, 0.9834, 0.3609], ["O", 0.1132, 0.5997, 0.8838], ["O", 0.8592, 0.4531, 0.5173], ["O", 0.6402, 0.0183, 0.6281], ["O", 0.3628, 0.7991, 0.7775], ["Al", 0.9327, 0.8548, 0.5924], ["O", 0.6247, 0.795, 0.7684], ["Al", 0.2776, 0.4483, 0.6165], ["Al", 0.1357, 0.9681, 0.9641], ["Al", 0.4127, 0.6218, 0.4656], ["O", 0.6021, 0.4083, 0.3938], ["O", 0.1297, 0.857, 0.2639], ["O", 0.8816, 0.4838, 0.7689], ["O", 0.29, 0.3961, 0.7697], ["O", 0.8867, 0.6941, 0.5895], ["Al", 0.0476, 0.749, 0.9001], ["Al", 0.1554, 0.673, 0.5409], ["O", 0.4079, 0.2107, 0.0545], ["Al", 0.9116, 0.6829, 0.4227], ["O", 0.9349, 0.8418, 0.4268], ["O", 0.1318, 0.3807, 0.6039], ["O", 0.2028, 0.0412, 0.4572], ["O", 0.2382, 0.6001, 0.6577], ["O", 0.9568, 0.0221, 0.5554], ["O", 0.1121, 0.8126, 0.6049], ["Al", 0.6842, 0.9585, 0.7775], ["O", 0.3399, 0.2313, 0.451], ["O", 0.4793, 0.5617, 0.1141], ["O", 0.7381, 0.0477, 0.3924], ["Al", 0.1606, 0.2812, 0.7518], ["Al", 0.0514, 0.1981, 0.0008], ["O", 0.4671, 0.5854, 0.7586], ["O", 0.5456, 0.2076, 0.2995], ["Al", 0.7834, 0.2784, 0.8169], ["O", 0.8639, 0.9233, 0.21], ["O", 0.0137, 0.0797, 0.3084], ["O", 0.4916, 0.4125, 0.911], ["O", 0.048, 0.5844, 0.4607], ["O", 0.5087, 0.0047, 0.8364], ["Al", 0.6272, 0.1786, 0.661], ["Al", 0.4442, 0.326, 0.3872], ["O", 0.6284, 0.3195, 0.0934], ["Al", 0.6021, 0.4645, 0.0282], ["Al", 0.9902, 0.826, 0.1804], ["Al", 0.5544, 0.1828, 0.138], ["Al", 0.4535, 0.9392, 0.2703], ["O", 0.0068, 0.2504, 0.4524], ["O", 0.6903, 0.2468, 0.5271], ["O", 0.8278, 0.331, 0.9588], ["Al", 0.1652, 0.0089, 0.3078], ["Al", 0.2298, 0.8727, 0.702], ["O", 0.6703, 0.5526, 0.9083], ["O", 0.7747, 0.6433, 0.3415], ["Al", 0.4379, 0.7173, 0.09], ["O", 0.6919, 0.5156, 0.164], ["O", 0.9047, 0.2527, 0.7194], ["O", 0.8523, 0.9107, 0.7243], ["O", 0.5385, 0.803, 0.0044], ["O", 0.6897, 0.8188, 0.4899], ["Al", 0.0202, 0.4104, 0.4795], ["Hf", 0.3005, 0.5689, 0.8545], ["O", 0.2761, 0.4312, 0.0058], ["O", 0.5228, 0.6308, 0.3477], ["O", 0.037, 0.4075, 0.3067], ["Al", 0.3636, 0.3114, 0.9299], ["O", 0.9404, 0.524, 0.0973], ["O", 0.7681, 0.7419, 0.0953], ["Al", 0.9741, 0.2501, 0.2911], ["Al", 0.3946, 0.0938, 0.7582], ["Hf", 0.6945, 0.9332, 0.1127], ["O", 0.0789, 0.3209, 0.8941], ["O", 0.0098, 0.0736, 0.9083], ["O", 0.4724, 0.9889, 0.4276], ["O", 0.9002, 0.6891, 0.886], ["O", 0.7166, 0.1156, 0.1105]]}, "run_times": ["r²SCAN and HSE06 on the channel's crystal in our DFT code (8 atoms): 26 s on 16 vCPUs (Intel Xeon).", "melt and quench of the insulator on the channel with PET-MAD, 10 runs (234 atoms): 991 to 3,363 s each on 16 vCPUs (AMD EPYC).", "r²SCAN relaxation of the stack in our DFT code, 10 runs (234 atoms): 95 to 232 s each on 16 vCPUs (AMD EPYC, Intel Xeon).", "melt, quench and vibrations of the glass with PET-MAD, on its energy's gradient, 6 runs (120 atoms): 5,559 to 5,728 s each on 4 vCPUs (AMD EPYC).", "r²SCAN relaxation of the glass in our DFT code, 6 runs (120 atoms): 136 to 316 s each on 16 vCPUs (AMD EPYC, Intel Xeon).", "levels of the glass in our DFT code, once with HSE06 and twice with dielectric-dependent PBE0, 6 runs (120 atoms): 265 to 451 s each on 16 vCPUs (AMD EPYC, Intel Xeon)."]}